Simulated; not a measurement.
{"formula": "BaCo3(CO3)4", "space_group": "R3", "property": "effective masses", "method": {"name": "r²SCAN+U without spin–orbit coupling or phonons, as the bare bands' conductivity masses, averaged over each edge's carriers at 300 K", "program": "The DFT code and BoltzTraP2 26.3.1"}, "notes": ["A carrier's mass is the harmonic mean over directions.", "The distance to the next band is the least at one k-point, among the states within 0.1 eV of the edge.", "The masses are averaged over magnetic domains.", "The moments are held in their order, which a real crystal may have lost at 300 K. Another order, even of nearly the same energy, can halve or double a heavy mass.", "Values are capped at 50 mₑ. A heavier mass is only rough, and the interpolation's noise can make it far too light.", "These masses can depend strongly on the U, and with the same U two codes differed by a quarter in one of our tests. Real carriers in such a crystal may hop as small polarons, which are left out.", "The remaining notes are on the crystal's structure and ground state.", "In our tests on oxides, the gap in r²SCAN with a U missed measured ones by 0.5 eV on average, and was about as often too wide as too narrow.", "r²SCAN+U can choose the wrong magnetic order, or give one to a crystal that really has none.", "With a U, an order of the d orbitals can distort a crystal far more than it really does."], "caution": "Some of these results are doubtful; see the notes after them.", "structure": {"cell": {"a": 9.68, "c": 8.149}, "sites": [["Ba", "3a", 0, 0, 0], ["Co", "9b", 0.0035, 0.5499, 0.0157], ["C", "3a", 0, 0, 0.5201], ["C", "9b", 0.1193, 0.3385, 0.8503], ["O", "9b", 0.0005, 0.8667, 0.5204], ["O", "9b", 0.0043, 0.5874, 0.5195], ["O", "9b", 0.0094, 0.2044, 0.2144], ["O", "9b", 0.1206, 0.4421, 0.4848]], "relaxed_in": "r²SCAN+U (U = 2.3 eV on Co)", "starting_structure": "a calculated one from the Alexandria database"}, "values": {"electron_mass_mₑ": 46, "electron_masses_by_direction_mₑ": {"in the ab plane": 43, "along c": "over 50"}, "electron_density_of_states_mass_mₑ": 18, "effective_density_of_conduction_states_at_300_K_per_cm3": 2e+21, "distance_to_the_next_conduction_band_of_its_spin_eV": 0.01, "hole_mass_mₑ": 7.0, "hole_masses_by_direction_mₑ": {"in the ab plane": 6.0, "along c": 11}, "hole_density_of_states_mass_mₑ": 5.9, "effective_density_of_valence_states_at_300_K_per_cm3": 3.6e+20, "distance_to_the_next_valence_band_of_its_spin_eV": 0.0}, "ground_state": {"method": "r²SCAN+U", "program": "dft", "energy_above_hull_meV_per_atom": 58, "magnetic_order": "antiferromagnetic"}, "notes_on_the_results": {"notes": ["Electrons: 42.7 mₑ in the ab plane and 53 along c, with a harmonic mean of 45.6. Their density-of-states mass, with all bands and valleys, is 18.3 mₑ. At the edge's own wavevector, the next band of its spin lies 0.06 eV higher. Among the states within 0.1 eV of the edge, that vertical distance falls to about 0.01 eV.", "The magnetic cell is twice as large as the crystal's primitive cell. That folds the bands, so the next band can be the same one, brought from another wavevector.", "The remaining notes are on the crystal's structure and ground state.", "The crystal's relaxation began in space group R32 with 20 atoms in the primitive cell, and didn't keep that symmetry."], "on_the_method": {"known_error": "We have no test on magnets or on bands as narrow as its electrons' and holes', whose masses depend strongly on the functional and the U, and whose real carriers often hop as small polarons."}}, "run_times": {"this_property": ["r²SCAN+U single point with band energies, 5 runs (40 atoms, 88 k-points, spin-polarised): from 62 s (bands at 1 k-point) to 7.0 min (bands at 320 k-points) on 16 vCPUs (AMD EPYC), summing to 20 min.", "BoltzTraP2, band interpolation and Boltzmann transport (40 atoms, 20 bands, 320 irreducible k-points): 7 s on 4 vCPUs (Intel Xeon).", "Together these used 5.5 vCPU-hours."]}}